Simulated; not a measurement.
{"formula": "NbSe3", "space_group": "P2_1/m", "property": "the elastic constants, and the bulk, shear and Young's moduli, in a hybrid", "method": {"name": "small strains in a hybrid, starting from the crystal as relaxed in HSEsol", "program": "dft", "run_in": "HSEsol", "by_quantity": ["bulk modulus: HSEsol, Hill's mean", "elastic constant C₁₁, elastic constant C₁₂, elastic constant C₁₃, elastic constant C₃₃, elastic constant C₄₄, elastic constant C₆₆, isotropic Poisson's ratio, isotropic shear modulus, isotropic Young's modulus: HSEsol; perhaps far from converged in the k-mesh"], "in_general": "The crystal is strained slightly along each independent direction, in the hybrid that relaxed it and its own magnetic order. Each cell's atoms are relaxed on a coarse k-mesh, and r²SCAN's change of stress on a fine one corrects for that, except in a magnetic or correlated insulator, or where a strain nearly closes r²SCAN's gap. The moduli are Hill's means at 0 K. The DFT code relaxes the crystal and each strained cell's atoms, and gives the stresses. Our own scripts combine them and fit the constants.", "caveats": ["A hybrid's shear constants of a metal may be far from converged on this k-mesh, and any instability may be the mesh's. In one test in PBE0, C₁₁ − C₁₂ ran from −29 to +86 GPa over five meshes.", "Those differ slightly, which adds to the error of any difference between the runs, and can by itself fail a check."]}, "caution": "Some of these results are doubtful; see the notes after them.", "structure": {"cell": {"a": 10.127, "b": 3.455, "c": 15.519, "beta": 109.32}, "sites": [["Nb", "2e", 0.0344, 0.25, 0.3833], ["Nb", "2e", 0.3359, 0.25, 0.0373], ["Nb", "2e", 0.3843, 0.25, 0.7089], ["Se", "2e", 0.1229, 0.25, 0.5682], ["Se", "2e", 0.4114, 0.25, 0.2209], ["Se", "2e", 0.4605, 0.25, 0.906], ["Se", "2e", 0.5871, 0.25, 0.4088], ["Se", "2e", 0.7581, 0.25, 0.5839], ["Se", "2e", 0.7808, 0.25, 0.2508], ["Se", "2e", 0.828, 0.25, 0.0767], ["Se", "2e", 0.8344, 0.25, 0.9267], ["Se", "2e", 0.935, 0.25, 0.7354]], "relaxed_in": "HSEsol", "starting_structure": "a measured one from the Crystallography Open Database"}, "values": {"bulk_modulus_in_GPa": 35, "shear_modulus_in_GPa": 24, "Young's_modulus_in_GPa": 58}, "notes_on_the_results": {"notes": ["The DFT code strained the relaxed crystal in HSEsol. Its largest moment is 0.07 μB. Its stresses are corrected for a coarse k-mesh by runs of r²SCAN. r²SCAN has next to no gap there, so that correction is rough. In our tests of HSE06 on six metals, a third fewer k-points along each axis of the coarse mesh moved the bulk modulus by up to 1% and the shear modulus by up to 17%. None of the six had moments, and a magnet's moduli may move more.", "Elastic constants in GPa (atoms relaxed under strains of about 2%, x along a and y in the plane of a and b): C₁₁ = 34.0, C₁₂ = 9.8, C₁₃ = 18.7, C₂₂ = 173, C₂₃ = 19.2, C₃₃ = 91.0, C₄₄ = 36.6, C₅₅ = 21.0, C₆₆ = 14.0, C₁₅ = 5.1, C₂₅ = 6.4, C₃₅ = 22.4, C₄₆ = 14.0.", "A polycrystal, by Hill's mean: bulk modulus 34.7 GPa, shear modulus 23.6 GPa, Young's modulus 57.7 GPa, Poisson's ratio 0.22. The crystal is so anisotropic that the mean is only a rough guide, since Reuss's and Voigt's bounds put the bulk modulus between 25.7 and 43.8 GPa and the shear modulus between 16.1 and 31.0 GPa.", "A strain moves atoms by up to 0.13 Å, so a constant may depend on the strain's size.", "Held at the hybrid's lattice and not its own, and with its atoms relaxed, r²SCAN gives a bulk modulus of 51.8 GPa and a shear modulus of 28.0 GPa."], "on_the_method": {"caveats": ["The DFT code strained the relaxed crystal in HSEsol. Its largest moment is 0.07 μB. Its stresses are corrected for a coarse k-mesh by runs of r²SCAN.", "r²SCAN has next to no gap there, so that correction is rough. In our tests of HSE06 on six metals, a third fewer k-points along each axis of the coarse mesh moved the bulk modulus by up to 1% and the shear modulus by up to 17%."]}}, "run_times": {"this_calculation": ["r²SCAN relaxation in a fixed cell for the elastic constants, 18 runs (24 atoms, 195 k-points, spin-polarised): from 8.5 min (9 steps) to 58 min (10 steps) on 16 vCPUs, summing to 6.5 h.", "HSEsol relaxation in a fixed cell for the elastic constants, 18 runs (24 atoms, 15 k-points, spin-polarised): from 18 min to 59 min (both of those: 8 steps) on 32 vCPUs, summing to 9.7 h.", "r²SCAN single point for the elastic constants, 9 runs (24 atoms, 15 k-points): 14 to 68 s each on 4 vCPUs, summing to 7.7 min.", "r²SCAN single point for the elastic constants, 9 runs (24 atoms, 195 k-points): 26 s to 1.7 min each on 16 vCPUs, summing to 7.9 min.", "Together these used 418 vCPU-hours."]}}